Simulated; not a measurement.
{"material": "amorphous Zr₅₄La₂₅Si₂₁ oxide", "family": "amorphous high-κ oxides", "design": {"base": "Zr", "second": "La", "second_percent": 25, "third": "Si", "third_percent": 21, "fourth": null, "fourth_percent": 0, "nitrogen": 0}, "nominal_atomic_percent": {"La": 8.7, "O": 65.22, "Si": 7.3, "Zr": 18.78}, "method": "One cell of this glass, which learned potentials quenched from the melt and DFT then relaxed. One cell's values scatter about the glass's. Springs kept the hot anions from pairing. So fast a quench leaves more disorder than a real glass has, and the composition may really crystallise or unmix. VASP then calculated the cells in r²SCAN+rVV10 at one k-point, without spin. A cell counts as relaxed if no force is over 0.15 eV/Å. A learned potential proposes how the ions follow a strain or a field, and directions in which it slides are pinned. That can leave one cell's modulus a fifth too high. The moduli are Voigt's averages, an upper bound. Neighbours are counted within 1.32 times the cation's usual distance to its three nearest anions, and their means are over the cations. The mean bond length averages each kind of bond's median. The formation energy is from the elements' crystals and molecules, whose runs had their own cutoff and k-meshes, with no correction. The electrons' responses are plain r²SCAN's. The spectrum is of independent electrons on a finer mesh, with the empty bands raised by HSE06's shift. Tauc's line is fitted where α is 30,000 to 200,000 per cm, and no gap is given where it ends well below the cells' lowest transitions. The index is at 633 nm, from ε∞ in a finite field, with that spectrum's dispersion.", "check_against_measurements": {"summary": "Against measurements on dense films and bulk glasses of oxides and oxynitrides, this method's mean error, and its root-mean-square error in a change, were: density 1% low and 5% (45 cases); Young's modulus 18% low and 21% (29 cases); index 1% high and 3% (34 cases); dielectric constant κ 3% low and 37% (76 cases); Tauc gap 13% low and 23% (31 cases, and 1 with no value). Over amorphous materials of all sorts, they were 1% high and 2% for 50 bond lengths, and 1% high and 13% for 53 coordination numbers. No formation energy or thermal conductivity was compared.", "properties": {"density": {"bar": "met", "least_change_taken_as_resolved": "12%"}, "Young's modulus": {"bar": "missed, with an error in a change of 21% (23% among films), against a bar of 11% and 64% for predicting no change", "least_change_taken_as_resolved": "26%"}, "refractive index": {"bar": "missed, with an error in a change of 4.1% among films, against a bar of 3.5% and 19% for predicting no change", "least_change_taken_as_resolved": "7%"}, "dielectric constant κ": {"bar": "missed, with an error in a change of 37% (45% among films), against a bar of 15% and 90% for predicting no change", "least_change_taken_as_resolved": "57%"}, "Tauc gap": {"bar": "missed, with an error in a change of 23%, against a bar of 9% and 39% for predicting no change", "least_change_taken_as_resolved": "26%"}, "mean bond length": {"bar": "missed, with an error in a change of 2.7% among films, against a bar of 2% and 22% for predicting no change", "least_change_taken_as_resolved": "4%"}, "mean coordination number": {"bar": "missed, with an error in a change of 13% (15% among films), against a bar of 10% and 69% for predicting no change", "least_change_taken_as_resolved": "17%"}}}, "known_limit": "In the comparison with measurements, five of nine films with much La or Zr had a calculated κ of 1.6 to 1.8 times the measured one, though two of LaLuO₃ had a third too little. So a rise in κ that comes from adding either may not be real.", "atoms_in_the_cell": {"La": 8, "O": 66, "Si": 8, "Zr": 19}, "density_g_per_cm3": 5.009, "youngs_modulus_gpa": 105.309, "mean_coordination": 5.971, "mean_bond_length_angstrom": 2.16, "formation_energy_ev_per_atom": -3.529, "bulk_modulus_gpa": 90.473, "shear_modulus_gpa": 40.317, "failures": [], "structure_from_the_learned_potential": {"cubic_cell_side_angstrom": 11.104, "positions_angstrom": {"La": [[10.954, 2.623, 1.046], [10.132, 8.523, 10.363], [9.308, 10.164, 6.519], [4.903, 10.99, 10.848], [5.808, 4.555, 5.085], [1.048, 0.707, 8.802], [2.997, 2.602, 3.603], [1.333, 8.175, 5.073]], "O": [[9.172, 7.166, 1.21], [7.696, 2.959, 4.848], [1.175, 7.385, 0.238], [8.075, 9.746, 10.65], [5.957, 10.177, 4.335], [3.97, 7.891, 0.147], [6.198, 3.545, 7.307], [10.385, 9.383, 1.869], [4.802, 2.654, 0.412], [0.788, 10.053, 10.671], [4.242, 0.748, 3.144], [10.153, 1.336, 6.507], [9.205, 4.548, 11.095], [3.314, 6.215, 2.008], [8.373, 8.287, 5.49], [8.449, 4.649, 8.142], [10.85, 3.772, 7.462], [5.812, 8.705, 9.528], [3.634, 3.972, 5.72], [0.482, 10.319, 5.615], [10.342, 2.239, 9.812], [3.564, 7.599, 8.727], [6.896, 10.868, 8.803], [8.143, 2.004, 8.207], [10.204, 3.063, 4.477], [4.81, 0.23, 6.707], [1.882, 1.561, 10.835], [0.963, 4.325, 10.528], [6.558, 3.754, 9.877], [10.608, 7.509, 6.679], [8.137, 8.933, 2.909], [2.722, 3.725, 1.343], [1.14, 5.291, 5.015], [1.912, 9.004, 2.904], [6.663, 6.511, 5.837], [8.272, 8.419, 8.375], [0.335, 4.847, 2.253], [5.984, 9.08, 6.568], [3.246, 10.283, 9.114], [6.074, 6.09, 0.485], [1.556, 5.918, 7.574], [6.812, 0.509, 2.333], [10.337, 7.305, 3.598], [9.824, 0.518, 0.627], [8.841, 4.543, 2.953], [9.997, 10.681, 8.798], [0.956, 1.011, 2.731], [0.924, 8.339, 8.676], [3.008, 8.955, 6.204], [9.511, 0.07, 4.082], [6.298, 5.976, 8.507], [5.25, 9.682, 1.903], [8.956, 2.06, 2.413], [7.097, 1.422, 10.922], [4.658, 7.803, 3.85], [4.795, 3.92, 3.191], [9.2, 5.234, 5.714], [4.672, 1.655, 9.209], [2.947, 10.023, 0.805], [10.394, 6.392, 8.992], [6.952, 6.33, 3.062], [1.548, 2.299, 5.456], [3.777, 5.078, 10.468], [6.781, 3.75, 1.357], [7.26, 0.406, 6.213], [2.271, 2.904, 8.37]], "Si": [[0.42, 6.978, 7.94], [6.013, 10.56, 5.909], [8.759, 3.06, 3.637], [7.271, 9.334, 9.284], [6.403, 2.824, 0.094], [5.507, 10.915, 2.934], [9.497, 8.137, 2.484], [6.867, 4.474, 8.483]], "Zr": [[7.894, 5.522, 1.362], [6.115, 1.502, 7.857], [8.734, 11.046, 2.295], [4.193, 9.189, 7.622], [3.048, 3.055, 10.216], [6.641, 7.878, 4.252], [10.313, 4.361, 9.423], [8.43, 6.807, 6.788], [2.368, 8.67, 10.194], [4.975, 6.697, 9.925], [1.142, 10.409, 1.572], [3.708, 8.299, 2.175], [4.66, 4.699, 1.418], [10.545, 5.312, 4.12], [0.135, 0.996, 4.793], [9.169, 3.094, 6.616], [1.877, 4.059, 6.631], [1.636, 5.554, 0.968], [8.823, 0.805, 9.858]]}}, "structure_relaxed_by_dft": {"cubic_cell_side_angstrom": 11.1, "positions_angstrom": {"La": [[10.948, 2.639, 1.058], [10.123, 8.521, 10.353], [9.297, 10.158, 6.518], [4.82, 11.036, 10.858], [5.81, 4.553, 5.091], [1.069, 0.675, 8.787], [2.972, 2.624, 3.584], [1.339, 8.178, 5.063]], "O": [[9.175, 7.17, 1.193], [7.682, 2.929, 4.831], [1.17, 7.379, 0.225], [8.067, 9.751, 10.668], [5.952, 10.186, 4.325], [3.985, 7.888, 0.132], [6.251, 3.551, 7.306], [10.381, 9.38, 1.863], [4.809, 2.635, 0.428], [0.792, 10.035, 10.638], [4.225, 0.765, 3.157], [10.141, 1.327, 6.491], [9.23, 4.521, 11.1], [3.309, 6.222, 1.988], [8.366, 8.277, 5.495], [8.484, 4.622, 8.172], [10.83, 3.746, 7.445], [5.8, 8.703, 9.5], [3.636, 3.97, 5.738], [0.472, 10.305, 5.628], [10.366, 2.23, 9.818], [3.57, 7.577, 8.71], [6.894, 10.876, 8.81], [8.156, 1.996, 8.221], [10.193, 3.064, 4.466], [4.807, 0.245, 6.707], [1.948, 1.512, 10.847], [0.992, 4.309, 10.533], [6.555, 3.744, 9.889], [10.592, 7.461, 6.662], [8.131, 8.934, 2.906], [2.729, 3.734, 1.33], [1.123, 5.298, 5.037], [1.885, 9.014, 2.893], [6.618, 6.535, 5.827], [8.266, 8.427, 8.385], [0.348, 4.835, 2.287], [5.995, 9.09, 6.55], [3.237, 10.27, 9.096], [6.091, 6.085, 0.473], [1.535, 5.878, 7.62], [6.804, 0.55, 2.347], [10.327, 7.302, 3.596], [9.876, 0.496, 0.634], [8.832, 4.538, 2.952], [9.994, 10.676, 8.792], [0.957, 1.033, 2.734], [0.925, 8.332, 8.65], [3.024, 8.951, 6.201], [9.5, 0.066, 4.069], [6.367, 5.99, 8.506], [5.231, 9.718, 1.885], [8.956, 2.053, 2.392], [7.125, 1.415, 10.937], [4.653, 7.828, 3.822], [4.778, 3.954, 3.19], [9.125, 5.218, 5.719], [4.667, 1.689, 9.202], [2.928, 9.999, 0.791], [10.379, 6.396, 9.016], [6.972, 6.347, 3.054], [1.534, 2.299, 5.453], [3.806, 5.069, 10.446], [6.781, 3.752, 1.371], [7.255, 0.425, 6.211], [2.242, 2.879, 8.375]], "Si": [[0.4, 6.961, 7.942], [6.005, 10.574, 5.897], [8.746, 3.049, 3.621], [7.261, 9.345, 9.299], [6.414, 2.81, 0.116], [5.5, 10.937, 2.931], [9.494, 8.136, 2.476], [6.901, 4.468, 8.506]], "Zr": [[7.908, 5.522, 1.358], [6.123, 1.503, 7.858], [8.718, 11.044, 2.279], [4.214, 9.171, 7.623], [3.05, 3.052, 10.213], [6.638, 7.897, 4.242], [10.34, 4.347, 9.414], [8.381, 6.805, 6.807], [2.366, 8.639, 10.174], [4.992, 6.69, 9.915], [1.114, 10.431, 1.543], [3.69, 8.317, 2.154], [4.668, 4.707, 1.407], [10.519, 5.307, 4.148], [0.134, 0.989, 4.791], [9.135, 3.082, 6.615], [1.873, 4.041, 6.644], [1.626, 5.555, 0.98], [8.844, 0.809, 9.867]]}}, "run_times": ["melt and quench on the learned potential PET-MAD-S 1.6 (with VASP's single points, to correct its pressure), 6 runs (98 to 103 atoms): 3,478 to 8,975 s each on 4 vCPUs (AMD EPYC, Intel Xeon).", "r²SCAN+rVV10 relaxation in VASP, 6 runs (98 to 103 atoms): 668 to 2,312 s each on 16 vCPUs (AMD EPYC).", "r²SCAN response to a field in VASP, 4 runs (98 to 103 atoms): 1,569 to 3,627 s each on 16 vCPUs (AMD EPYC, Intel Xeon).", "r²SCAN+rVV10 force constants in VASP, 4 runs (98 to 103 atoms): 704 to 989 s each on 16 vCPUs (AMD EPYC, Intel Xeon).", "r²SCAN+rVV10 elastic constants in VASP, 6 runs (98 to 103 atoms): 948 to 2,151 s each on 16 vCPUs (AMD EPYC, Intel Xeon).", "HSE06 levels in VASP, 4 runs (98 to 103 atoms): 318 to 690 s each on 16 vCPUs (AMD EPYC, Intel Xeon).", "r²SCAN optical spectrum in VASP, 4 runs (98 to 103 atoms): 918 to 1,466 s each on 16 vCPUs (AMD EPYC, Intel Xeon)."]}